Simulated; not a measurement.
{"formula": "Zn4InGaO7", "space_group": "P6_3/mmc", "property": "spin–orbit splittings at the band edges", "method": {"name": "r²SCAN with spin–orbit coupling", "program": "dft", "known_error": "In our tests on 11 semiconductors with no atom heavier than tellurium, r²SCAN's split-off energies were typically 5% under the measured ones (in Carrier and Wei, arXiv:cond-mat/0403409), while its gaps are usually too narrow, and its spin splittings have had only one test against measurement (Sakano et al., arXiv:1205.3005)."}, "notes": ["The bands, and so the gap, were made self-consistent with spin–orbit coupling, with no atom moved.", "The crystal has an inversion, which with time reversal keeps every level twofold, so no band's spins are split.", "The remaining notes are on the crystal's structure and ground state.", "The gap of an oxide of Zn, Cd, In or tetravalent Sn in r²SCAN is often half the real one."], "values": {"r²SCAN_gap_without_the_coupling_eV": 1.54, "r²SCAN_gap_with_the_coupling_eV": 1.52, "valence_top_at": "Γ", "conduction_bottom_at": "Γ", "valence_spin_splitting_meV": 0, "valence_spin_splitting_coefficient_α_eV_Å": 0, "conduction_spin_splitting_meV": 0, "conduction_spin_splitting_coefficient_α_eV_Å": 0}, "measured": ["Measured on InGaZn4O7 (amorphous): optical gap 2.85 eV (298 K, nominal target composition, film Zn content differs, Tauc plot)."], "structure": {"cell": {"a": 3.279, "c": 32.831}, "sites": [["Zn", "4e", 0, 0, 0.1713], ["Zn", "4f", "1/3", "2/3", 0.0928], ["In", "2a", 0, 0, 0], ["Ga", "2c", "1/3", "2/3", 0.25], ["O", "2b", 0, 0, 0.25], ["O", "4e", 0, 0, 0.1114], ["O", "4f", "1/3", "2/3", 0.0331], ["O", "4f", "1/3", "2/3", 0.19]], "relaxed_in": "r²SCAN", "starting_structure": "a calculated one from the Materials Project"}, "ground_state": {"method": "r²SCAN", "program": "dft", "energy_above_hull_meV_per_atom": 13, "magnetic_order": "none"}, "notes_on_the_results": {"notes": ["Without the coupling, neither edge is a threefold level that lies clear of the other bands, so no split-off energy is given."]}, "run_times": {"this_property": ["r²SCAN+SOC single point with band energies (26 atoms, 49 k-points, with a search for the band edges): 3.5 min on 16 vCPUs (AMD EPYC)."]}}